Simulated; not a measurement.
{"formula": "Sr2Sn3O8", "space_group": "C2/m", "property": "Seebeck coefficient against doping and temperature", "of": {"carriers": "holes"}, "method": {"name": "Boltzmann equation at a constant relaxation time, on HSE06's bands with spin–orbit coupling", "program": "The DFT code and BoltzTraP2 26.3.1", "known_error": "In our only tests with gaps over 1 eV in r²SCAN, on three oxides and TiCoSb, whose gaps reach 2.2 eV, it fell short of all 14 measured coefficients, typically by a third. Our tests had bands that were fitted to HSE06's levels at fewer k-points."}, "notes": ["Each mass is that of one parabolic band with as many holes and the same conductivity or Seebeck coefficient.", "While one sign of carrier conducts, the coefficient depends on how the relaxation time changes with energy, and not on its length. The second set of values has scattering in proportion to the density of states, which in doped crystals missed measurements by more, nearly always falling short, and sometimes had the wrong sign.", "Doping only moves the Fermi level in the static crystal's bands, which is crude at 10²¹ per cm³. Phonon drag and polarons are left out, and whether the crystal can be so doped or so heated isn't calculated.", "The remaining notes are on the crystal's structure and ground state.", "The gap in r²SCAN is typically 20 to 30% too narrow, by our tests."], "caution": "Some of these results are doubtful; see the notes after them.", "structure": {"cell": {"a": 11.925, "b": 6.432, "c": 5.405, "beta": 110.43}, "sites": [["Sr", "4i", 0.2804, 0, 0.8384], ["Sn", "2a", 0, 0, 0], ["Sn", "4h", 0, 0.2609, 0.5], ["O", "4i", 0.0965, 0, 0.4083], ["O", "4i", 0.3932, 0, 0.5375], ["O", "8j", 0.1012, 0.2183, 0.8915]], "relaxed_in": "r²SCAN", "starting_structure": "a guess, made by putting other elements into a structure that a learned potential had relaxed, and scaling its cell"}, "values": {"net_doping_per_cm3": [1e+18, 1e+19, 1e+20, 1e+21], "seebeck_coefficient_microvolt_per_K": {"300 K": [732, 534, 335, 141], "600 K": [798, 600, 402, 206], "900 K": [842, 644, 446, 250]}, "seebeck_coefficient_with_scattering_by_density_of_states_microvolt_per_K": {"300 K": [715, 517, 318, 116], "600 K": [764, 566, 367, 167], "900 K": [801, 603, 404, 206]}, "seebeck_coefficient_by_axis_microvolt_per_K": {"best conducting": {"300 K": [726, 528, 330, 133], "600 K": [783, 584, 386, 188], "900 K": [820, 622, 423, 226]}, "second": {"300 K": [736, 537, 339, 140], "600 K": [803, 605, 407, 222], "900 K": [888, 690, 492, 303]}, "third": {"300 K": [847, 648, 454, 278], "600 K": [910, 712, 512, 294], "900 K": [881, 683, 483, 274]}}, "conductivity_over_relaxation_time_1e18_per_ohm_m_s": {"300 K": [0.0065, 0.065, 0.65, 6.2], "600 K": [0.0052, 0.052, 0.52, 4.8], "900 K": [0.004, 0.04, 0.4, 3.8]}, "conductivity_over_relaxation_time_by_axis_1e18_per_ohm_m_s": {"best conducting": {"300 K": [0.015, 0.15, 1.5, 14], "600 K": [0.011, 0.11, 1.1, 10], "900 K": [0.0079, 0.079, 0.79, 7.3]}, "second": {"300 K": [0.0038, 0.038, 0.38, 3.7], "600 K": [0.003, 0.03, 0.3, 2.8], "900 K": [0.0026, 0.026, 0.26, 2.6]}, "third": {"300 K": [0.00062, 0.0062, 0.063, 0.82], "600 K": [0.0014, 0.014, 0.14, 1.6], "900 K": [0.0016, 0.016, 0.16, 1.5]}}, "fermi_level_below_the_valence_band_top_eV": {"300 K": [-0.17, -0.11, -0.05, 0.03], "600 K": [-0.38, -0.26, -0.14, -0.01], "900 K": [-0.62, -0.44, -0.26, -0.07]}, "conductivity_mass_in_electron_masses": {"300 K": [4.3, 4.3, 4.3, 4.6], "600 K": [5.4, 5.4, 5.5, 5.8], "900 K": [7.0, 7.0, 7.0, 7.4]}, "seebeck_mass_in_electron_masses": {"300 K": [6.3, 6.3, 6.3, 5.6], "600 K": [5.3, 5.3, 5.3, 5.1], "900 K": [5.0, 5.0, 5.0, 4.9]}, "highest_power_factor_over_relaxation_time_1e10_W_per_m_K2_s": {"300 K": 13, "600 K": 21, "900 K": 24}, "doping_at_that_power_factor_per_cm3": {"300 K": 7e+20, "600 K": 1e+21, "900 K": 1e+21}, "seebeck_coefficient_at_that_power_factor_microvolt_per_K": {"300 K": 172, "600 K": 206, "900 K": 250}, "gap_of_these_bands_eV": 4.11}, "ground_state": {"method": "r²SCAN", "program": "dft", "energy_above_hull_meV_per_atom": 20, "magnetic_order": "none"}, "notes_on_the_results": {"notes": ["HSE06's levels were calculated at every k-point. A rough fit to them, from r²SCAN's bands, served only to choose the first of those k-points.", "The bands have a gap of 4.11 eV, against a gap of 3.07 eV in r²SCAN with spin–orbit coupling.", "Within 0.3 eV of their top, the valence bands have maxima at the zone-boundary point k = (0.5, 0.5, 0) (one valley), at the zone-boundary point k = (1, 0, −0.5) (one valley, 0.09 eV lower), at a point near k = (0.89, 0, −0.13) (2 valleys, 0.15 eV lower) and at a point near k = (0.83, 0.19, −0.39) (2 valleys, 0.30 eV lower). Here k is in the reciprocal axes of the conventional cell. Valleys with a barrier of under 15 meV between them count as one. Where two bands cross, the interpolation can make the crossing look like a valley.", "The sums count the calculated bands' states within 1.2 eV of the band edges, with BoltzTraP2's limit on the Fermi function's argument (fd._FD_XMAX) set to 60. For the second set, our script finds the mean squared velocity at each energy in bins of 0.005 meV, on up to eight randomly shifted k-meshes.", "BoltzTraP2 interpolated the bands from 219 k-points that symmetry leaves distinct, and misses further points near the edges by about 1 meV. As a check, the sums were repeated with those further points in the interpolation, with other random shifts. That changes the given tables of Seebeck coefficients and conductivities by 2% or less, with a coefficient's size taken as at least 86 μV/K and at most 500.", "The values without an axis are for grains of all orientations side by side. In so low a symmetry the axes are the conductivity's principal ones, which are found anew at each doping and temperature. It can conduct under 5% as well along the third as it does at best, so the coefficient there is of little use.", "The highest power factor is sought among the dopings of 10¹⁷ to 10²¹ per cm³ that give the coefficient the carriers' own sign, and leave the Fermi level within 0.5 eV of the gap. At 600 and 900 K it is still rising at one of those limits."]}, "run_times": {"this_property": ["r²SCAN+SOC single point with band energies, 5 runs (13 atoms, 48 k-points): from 10 s (bands at 9 k-points) to 34 s (bands at 83 k-points) on 16 vCPUs (AMD EPYC), summing to 1.8 min.", "Gaussian-process model of a hybrid's correction to the bands, 4 runs: 2 to 3 s each on 4 vCPUs, summing to 10 s.", "HSE06+SOC single point with band energies, 3 runs (13 atoms, 24 k-points, light settings): from 62 s to 71 s (both of those: bands at 12 k-points) on 16 vCPUs (AMD EPYC), summing to 3.4 min.", "HSE06+SOC single point with band energies, 2 runs (13 atoms, 24 k-points, light settings): 9.9 min (bands at 129 k-points) and 13 min (bands at 130 k-points) on 16 vCPUs (Intel Xeon).", "BoltzTraP2, band interpolation and Boltzmann transport, 2 runs (13 atoms, 13 bands): 36 s (219 irreducible k-points) and 39 s (259 irreducible k-points) on 4 vCPUs (AMD EPYC).", "BoltzTraP2, band interpolation and search for valleys (13 atoms, 13 bands, 219 irreducible k-points): 4 s on 4 vCPUs (AMD EPYC).", "Together these used 7.7 vCPU-hours."]}}